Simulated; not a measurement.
{"material": "amorphous SiO₂/largely crystalline HfO₂ with an oxide layer of 75% Ce and 25% Tc", "family": "dipole layers between amorphous silica and largely crystalline hafnia", "design": {"dopant": "Ce", "codopant": "Tc", "share": 25}, "added_cations_1e14_per_cm2": {"Ce": 5.44, "Tc": 1.81}, "method": "Learned potentials made this structure. NEP89 quenched the two films, and PET-MAD relaxed them, and then, with every mass set to 25 u, melted the middle of the stack at 5000 K, held it at 3200 K for 4.5 ps, cooled it to 1400 K in 9 ps and then to 100 K, and relaxed it. r²SCAN at 500 eV (PAW, Γ point, dipole correction) then relaxed it for up to 12 steps, towards 0.12 eV/Å. Atoms tagged 0 stayed where the potentials put them, and those tagged 2 moved as one body. The undoped stacks' and crystalline oxides' values were calculated beforehand in the DFT code, with the same PAW files. A threshold shift is the vacuum step of a blank, which is the same stack with a layer of HfO₂, less this stack's. In trials with Tc alone, no chain of bonds joined the silica to the hafnia in 8 of 11 cells. The shift of such a cell is that of two separate faces with the oxide between them, and not of a bonded gate stack.", "check_against_measurements": "This method missed its check: for six elements, differences between mean shifts were 0.32 V off, where 0.25 was allowed and predicting no change gives 0.44. That supports a large change's direction, and not its size. The other quantities are unchecked. No measured shift was compared for Ce. No measured shift was compared for Tc.", "limits": "There is no silicon channel, gate metal or fixed charge, and the layer was put at the interface by hand. The potentials have no explicit long-range electrostatics. PET-MAD's energies favour large dipoles more than r²SCAN's do, so it probably exaggerates differences between layers. The slab's free faces can set its gap. The melt's height is fixed by an assumed volume for each oxide, which the added thickness mostly repeats.", "note": "This is one small glass. Its step scatters from glass to glass by 0.6 to 1.2 V, depending on the layer, so only the mean of many is a prediction. A state's shares are as the DFT code divides it among the atoms, and another division would give other shares.", "zero_of_the_shifts": "The blank only adds HfO₂ to HfO₂, which should shift nothing, yet its vacuum step lies 0.26 ± 0.05 V from that of the stack with no layer, for an unknown cause. So the zero of these shifts is unsure by about that much, and those from the blank were mostly more negative than the measured ones.", "threshold_shift_of_all_cells_V": {"mean": -0.52, "standard_error": 0.061, "cells": 114, "mean_from_the_stack_with_no_layer": -0.253}, "left_out_of_the_mean_because": "the gap was under 0.2 eV", "r2SCAN": {"vacuum_step_hafnia_less_silica_eV": -0.395, "slab_gap_eV": 0.065, "highest_filled_state_shares": {"O": 0.95, "Si": 0.0, "Hf": 0.05, "Ce": 0.0, "Tc": 0.0}, "lowest_empty_state_shares": {"O": 0.03, "Si": 0.0, "Hf": 0.0, "Ce": 0.97, "Tc": 0.0}, "threshold_shift_V": -1.382, "largest_force_left_eV_per_angstrom": 0.089, "dopants": {"Ce": {"effective_coordination_number": 4.88, "oxygen_bond_angstrom": 2.217, "share_of_its_oxygens_on_Si": 0.37, "share_of_its_oxygens_on_Hf": 0.63}, "Tc": {"effective_coordination_number": 4.52, "oxygen_bond_angstrom": 1.793, "share_of_its_oxygens_on_Si": 0.0, "share_of_its_oxygens_on_Hf": 0.7}}, "Si_O_Si_bridges": 40, "oxygens_on_one_Si": 17, "O_O_bonds": 0}, "structure_from_the_learned_potentials": {"cell_angstrom": [10.5, 10.5, 31.0], "elements": "O O Si O Si Si Si O O O O Si O O O O O O O Si O Si O Si O Si Si O O Si O Si O O O O O Si O O Si O Si Si O O Si O O O O Si Si O O O Si O Si O O O O O O O O Si O Si Si O O O O O Hf O O Hf Hf Hf O O Hf O O O O O Hf O O Hf Hf Hf Hf O O O O O Hf O Hf O O O Hf O O O O O O O Hf Hf Hf Hf Hf O Hf Hf O O O O O O Hf O O Hf O O O Hf O O Hf O O O O O O O O O O Ce Ce O Ce O O Ce O O Ce O O Ce O O O Tc O Tc O", "tags": "101011100100100101101010100100100100001110111010000001001110011101100010112121111111211222211212121111211221211222221111112121111111211112211111111111111111111111111111111", "positions_angstrom": [[10.238, 4.715, 12.014], [4.858, 1.587, 7.824], [4.995, 6.9, 9.692], [4.294, 5.002, 6.902], [1.231, 4.596, 12.724], [4.156, 1.495, 11.469], [4.327, 0.716, 19.388], [9.667, 4.363, 6.306], [8.791, 8.791, 8.45], [5.001, 6.636, 18.005], [9.619, 6.216, 7.97], [8.195, 3.984, 6.927], [4.341, 5.78, 10.632], [8.882, 0.385, 5.355], [7.023, 5.058, 6.571], [1.385, 6.07, 13.461], [2.601, 3.229, 6.09], [1.49, 3.36, 13.744], [8.427, 1.834, 11.798], [2.325, 1.642, 6.191], [6.32, 6.211, 14.051], [7.65, 1.052, 6.201], [8.894, 7.323, 13.919], [9.894, 7.629, 8.706], [5.24, 0.284, 11.536], [5.708, 5.776, 7.159], [1.197, 8.036, 6.43], [4.042, 7.479, 14.525], [0.794, 8.129, 8.028], [0.125, 5.529, 6.876], [7.571, 9.723, 11.427], [8.999, 10.402, 8.455], [2.305, 1.253, 7.794], [6.982, 4.349, 12.349], [0.942, 1.291, 5.448], [7.701, 0.554, 7.753], [5.988, 5.991, 8.746], [3.509, 1.893, 8.701], [5.746, 8.627, 12.982], [5.643, 8.192, 10.45], [3.926, 4.484, 11.5], [0.524, 9.231, 5.578], [6.005, 9.334, 11.584], [5.915, 4.724, 13.565], [2.314, 4.376, 11.507], [8.339, 3.732, 8.524], [5.613, 7.658, 14.275], [3.242, 3.494, 8.71], [4.696, 9.592, 7.267], [5.389, 7.23, 6.497], [7.774, 2.646, 6.148], [4.857, 0.524, 6.566], [4.173, 8.086, 7.174], [9.264, 3.101, 17.283], [3.883, 7.493, 8.668], [3.593, 0.827, 5.582], [2.278, 1.958, 14.044], [5.374, 4.454, 19.548], [0.044, 10.158, 13.905], [1.544, 5.079, 7.536], [6.196, 0.616, 5.667], [2.874, 10.429, 18.88], [10.019, 7.414, 10.307], [9.946, 10.127, 12.36], [0.556, 6.672, 5.809], [9.343, 0.425, 9.922], [4.398, 4.835, 12.987], [10.387, 0.167, 5.935], [2.803, 8.039, 6.314], [2.924, 4.26, 7.305], [8.782, 0.303, 11.433], [10.269, 0.291, 7.545], [5.157, 2.739, 22.451], [8.651, 1.01, 22.754], [6.206, 4.494, 23.821], [6.248, 1.095, 15.778], [1.931, 6.241, 24.798], [5.186, 6.242, 22.283], [2.137, 6.499, 16.674], [9.181, 4.503, 20.887], [2.226, 7.652, 15.129], [0.409, 2.441, 18.284], [4.648, 2.103, 18.497], [8.577, 7.929, 22.826], [9.616, 0.992, 24.576], [2.634, 9.755, 22.876], [7.578, 2.99, 21.176], [6.204, 0.994, 23.829], [8.402, 2.742, 24.923], [3.26, 7.992, 24.76], [7.094, 6.247, 23.203], [5.663, 3.7, 14.794], [0.865, 8.734, 13.915], [1.931, 9.738, 24.802], [4.102, 7.953, 22.823], [7.094, 2.743, 23.204], [1.602, 2.875, 21.3], [8.4, 6.236, 24.918], [7.628, 6.182, 21.131], [2.828, 5.783, 19.253], [2.568, 9.21, 16.318], [1.484, 8.368, 18.978], [9.618, 4.492, 24.563], [10.419, 9.253, 21.039], [4.975, 2.54, 16.21], [3.256, 0.99, 24.749], [0.179, 2.734, 23.86], [3.469, 0.948, 20.896], [7.094, 9.744, 23.206], [8.579, 4.537, 22.851], [2.8, 6.238, 22.982], [8.399, 9.738, 24.929], [0.178, 6.24, 23.862], [0.178, 9.738, 23.871], [6.203, 7.994, 23.83], [0.891, 4.487, 25.636], [4.204, 4.556, 22.939], [4.24, 0.968, 22.923], [6.933, 9.706, 19.193], [6.644, 6.309, 19.164], [6.686, 2.625, 19.402], [8.012, 4.575, 19.057], [9.616, 7.992, 24.572], [9.042, 7.822, 20.837], [3.258, 4.494, 24.748], [5.854, 8.058, 19.89], [2.264, 2.882, 19.235], [3.293, 8.364, 20.878], [8.169, 7.797, 18.951], [7.089, 5.898, 17.067], [1.141, 9.854, 17.544], [5.183, 9.729, 22.427], [0.89, 0.992, 25.645], [9.508, 0.686, 20.815], [4.677, 3.037, 11.156], [3.814, 4.14, 17.389], [0.512, 4.368, 21.72], [1.93, 2.739, 24.796], [0.89, 7.987, 25.643], [7.881, 9.706, 21.045], [1.896, 9.883, 20.776], [3.393, 4.035, 21.008], [1.095, 0.85, 14.11], [2.715, 2.713, 22.98], [3.204, 2.039, 15.359], [0.448, 0.461, 19.253], [3.233, 1.539, 12.776], [3.334, 1.17, 10.115], [0.743, 4.405, 18.058], [5.855, 0.862, 20.181], [10.123, 6.273, 20.228], [8.428, 7.986, 16.057], [8.376, 3.738, 10.854], [10.442, 8.365, 16.805], [3.862, 8.12, 18.68], [6.738, 3.147, 17.346], [10.056, 2.692, 20.12], [10.155, 7.231, 12.447], [8.116, 1.13, 19.059], [9.48, 5.745, 16.605], [0.622, 6.415, 18.169], [5.112, 10.018, 18.37], [6.445, 8.34, 15.475], [8.222, 1.124, 16.384], [0.847, 1.038, 21.697], [9.253, 10.181, 14.893], [8.08, 3.967, 15.188], [8.185, 4.504, 16.773], [0.246, 1.052, 16.819], [3.586, 4.251, 19.114], [7.851, 9.762, 17.315]]}, "structure_after_r2SCAN": {"cell_angstrom": [10.5, 10.5, 31.0], "elements": "O O Si O Si Si Si O O O O Si O O O O O O O Si O Si O Si O Si Si O O Si O Si O O O O O Si O O Si O Si Si O O Si O O O O Si Si O O O Si O Si O O O O O O O O Si O Si Si O O O O O Hf O O Hf Hf Hf O O Hf O O O O O Hf O O Hf Hf Hf Hf O O O O O Hf O Hf O O O Hf O O O O O O O Hf Hf Hf Hf Hf O Hf Hf O O O O O O Hf O O Hf O O O Hf O O Hf O O O O O O O O O O Ce Ce O Ce O O Ce O O Ce O O Ce O O O Tc O Tc O", "tags": "101011100100100101101010100100100100001110111010000001001110011101100010112121111111211222211212121111211221211222221111112121111111211112211111111111111111111111111111111", "positions_angstrom": [[10.27, 4.54, 11.956], [4.858, 1.587, 7.824], [4.974, 6.865, 9.692], [4.294, 5.002, 6.902], [1.274, 4.458, 12.673], [4.214, 1.441, 11.424], [4.612, 0.611, 19.182], [9.667, 4.363, 6.306], [8.791, 8.791, 8.45], [5.235, 6.398, 17.916], [9.619, 6.216, 7.97], [8.195, 3.984, 6.927], [4.284, 5.722, 10.577], [8.882, 0.385, 5.355], [7.023, 5.058, 6.571], [1.426, 5.95, 13.347], [2.601, 3.229, 6.09], [1.526, 3.268, 13.739], [8.433, 1.781, 11.85], [2.325, 1.642, 6.191], [6.393, 6.12, 13.934], [7.65, 1.052, 6.201], [8.94, 7.253, 13.863], [9.894, 7.629, 8.706], [5.27, 0.211, 11.515], [5.708, 5.776, 7.159], [1.197, 8.036, 6.43], [4.153, 7.465, 14.251], [0.794, 8.129, 8.028], [0.125, 5.529, 6.876], [7.612, 9.71, 11.237], [8.999, 10.402, 8.455], [2.305, 1.253, 7.794], [7.024, 4.32, 12.195], [0.942, 1.291, 5.448], [7.701, 0.554, 7.753], [5.988, 5.991, 8.746], [3.509, 1.893, 8.701], [6.07, 8.641, 13.008], [5.621, 8.114, 10.51], [3.954, 4.394, 11.431], [0.524, 9.231, 5.578], [6.079, 9.291, 11.56], [5.973, 4.641, 13.464], [2.346, 4.218, 11.46], [8.339, 3.732, 8.524], [5.752, 7.592, 14.211], [3.242, 3.494, 8.71], [4.696, 9.592, 7.267], [5.389, 7.23, 6.497], [7.774, 2.646, 6.148], [4.857, 0.524, 6.566], [4.173, 8.086, 7.174], [9.545, 3.0, 16.997], [3.883, 7.493, 8.668], [3.593, 0.827, 5.582], [2.368, 1.884, 14.011], [5.717, 4.314, 19.351], [0.153, 10.066, 13.763], [1.544, 5.079, 7.536], [6.196, 0.616, 5.667], [3.14, 10.342, 18.683], [9.995, 7.362, 10.293], [10.001, 10.073, 12.241], [0.556, 6.672, 5.809], [9.359, 0.53, 9.881], [4.449, 4.746, 12.908], [10.387, 0.167, 5.935], [2.803, 8.039, 6.314], [2.924, 4.26, 7.305], [8.812, 0.276, 11.384], [10.269, 0.291, 7.545], [5.546, 2.617, 22.212], [9.009, 0.881, 22.536], [6.586, 4.37, 23.598], [6.418, 0.947, 15.63], [2.311, 6.117, 24.574], [5.572, 6.117, 22.05], [2.445, 6.439, 16.496], [9.547, 4.386, 20.659], [2.38, 7.63, 14.991], [0.692, 2.338, 18.058], [4.92, 1.996, 18.294], [8.945, 7.811, 22.59], [9.996, 0.868, 24.352], [3.016, 9.636, 22.652], [7.956, 2.851, 20.937], [6.584, 0.87, 23.605], [8.782, 2.618, 24.699], [3.64, 7.868, 24.536], [7.474, 6.122, 22.979], [5.809, 3.545, 14.621], [0.963, 8.641, 13.735], [2.311, 9.614, 24.578], [4.485, 7.83, 22.615], [7.474, 2.619, 22.98], [1.967, 2.736, 21.09], [8.78, 6.112, 24.695], [7.991, 6.055, 20.895], [3.033, 5.644, 19.085], [2.834, 9.164, 16.124], [1.78, 8.267, 18.771], [9.998, 4.368, 24.339], [10.752, 9.13, 20.825], [5.164, 2.395, 16.087], [3.636, 0.866, 24.525], [0.559, 2.61, 23.636], [3.795, 0.842, 20.69], [7.474, 9.62, 22.983], [8.955, 4.409, 22.618], [3.191, 6.111, 22.764], [8.779, 9.614, 24.705], [0.558, 6.116, 23.639], [0.558, 9.614, 23.647], [6.583, 7.87, 23.606], [1.271, 4.363, 25.412], [4.592, 4.428, 22.736], [4.623, 0.847, 22.711], [7.2, 9.612, 19.005], [6.949, 6.16, 18.976], [6.995, 2.52, 19.195], [8.347, 4.451, 18.792], [9.996, 7.868, 24.348], [9.367, 7.719, 20.598], [3.638, 4.37, 24.524], [6.207, 7.946, 19.647], [2.552, 2.815, 19.018], [3.644, 8.239, 20.646], [8.517, 7.652, 18.678], [7.357, 5.791, 16.885], [1.388, 9.752, 17.362], [5.569, 9.605, 22.194], [1.27, 0.868, 25.421], [9.84, 0.584, 20.604], [4.746, 2.973, 11.064], [4.068, 4.037, 17.202], [0.878, 4.244, 21.462], [2.31, 2.615, 24.572], [1.27, 7.862, 25.419], [8.223, 9.604, 20.803], [2.23, 9.751, 20.589], [3.751, 3.906, 20.79], [1.211, 0.744, 13.97], [3.099, 2.586, 22.756], [3.313, 1.95, 15.311], [0.712, 0.337, 19.031], [3.328, 1.53, 12.74], [3.348, 1.128, 10.096], [0.991, 4.281, 17.769], [6.169, 0.766, 19.968], [10.464, 6.171, 20.01], [8.588, 7.885, 16.007], [8.45, 3.648, 10.813], [10.743, 8.254, 16.549], [4.15, 8.005, 18.458], [7.002, 3.017, 17.11], [10.377, 2.568, 19.89], [10.226, 7.126, 12.414], [8.411, 1.064, 18.756], [9.781, 5.593, 16.359], [0.898, 6.324, 17.969], [5.383, 9.917, 18.183], [6.515, 8.139, 15.52], [8.409, 1.054, 16.205], [1.175, 0.914, 21.482], [9.379, 10.076, 14.757], [8.259, 3.919, 14.953], [8.472, 4.411, 16.554], [0.494, 0.938, 16.608], [3.904, 4.182, 18.932], [8.076, 9.658, 17.131]]}, "run_times": ["melt and quench of 2 cells with the learned potential PET-MAD, 64 runs (171 atoms): 2,659 to 7,281 s each on 4 vCPUs (AMD EPYC, Intel Xeon).", "r²SCAN relaxation, 127 runs (171 atoms): 703 to 15,956 s each on 16 vCPUs (AMD EPYC, Intel Xeon).", "HSE06 single point, 4 runs (171 atoms): 905 to 3,491 s each on 16 vCPUs (AMD EPYC, Intel Xeon).", "r²SCAN relaxation, with no result as it passed its time limit: 21,604 s on 16 vCPUs (AMD EPYC)."]}